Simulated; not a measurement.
{"subject": "Diffusion of one Ni adatom on monolayer 1T-HfS₂", "series": ["Adatoms on monolayer 1T-HfS₂, in which the adatom changes", "Ni adatoms on free-standing monolayers, in which the monolayer changes"], "substrate": "The cell has Hf₁₆S₃₂ and one adatom, in 14.53 × 14.53 Å at 60°, and is 18.4 Å high. The sheet is free-standing, with no atom held, and its unstrained r²SCAN+rVV10 lattice constant is 3.634 Å. The clean slab was relaxed in each semilocal method, also from one random shake, which found nothing lower by over 0.02 eV.", "method": {"r²SCAN+rVV10": "Plane-wave PAW in the DFT code, with a cutoff of 510 eV (the middle of a smooth one), 2 × 2 k-points centred on Γ, Gaussian smearing of 0.01 eV extrapolated to zero, and a dipole correction. Spin is collinear, with a free moment. Each site and saddle is converged to 0.03 eV/Å on DFT's own forces, and each saddle's DFT curvature along its path is negative or nearly zero, unless a doubt says otherwise. Forces had an SCF tolerance of 1e-6 eV an atom, which is looser than the default. Each energy had the default, and the program's search for lower electronic states.", "rev-vdW-DF2": "Converged in the same way at its own lattice constant (-0.1%), with a cutoff of 420 eV. Its points began at r²SCAN+rVV10's, and it had no search of its own for other sites or paths.", "PBEsol": "Converged in the same way at its own lattice constant (-1.0%), with a cutoff of 420 eV. Its points began at r²SCAN+rVV10's, and it had no search of its own for other sites or paths.", "HSE06+D3(BJ)": "Single points on r²SCAN+rVV10's structures, at 420 eV, with the search for lower electronic states. D3 has its published weights, under which its coefficients can jump along a path, so the barriers are HSE06's without it. Only each route's highest saddle was repeated.", "search": "The learned potential PET-OMat-S v1.0.0 and then PET-OMAD-S v1.0.0, corrected to this case's 13 r²SCAN+rVV10 points, proposed the structures. From 8 unlike places it found 2 sites and traced 2 paths between sites. Exchange with the surface's atoms isn't covered. Every energy here is DFT's, but which sites a saddle joins, and the stability of each point in other directions, rest on that corrected potential.", "left_out": "The energies have no zero-point or thermal part, and no spin–orbit coupling. The cell is neutral, and the surface has no defects but those named."}, "known_errors": ["Against 87 measured barriers on flat faces, mostly of metals, r²SCAN+rVV10's median error is 26% (0.08 eV), more often too high than too low, which misses our mark of 20%. Between cases that share an adatom or a substrate and differ by over 0.1 eV, it has the right order in 169 of 186 pairs, with a mean error of 47% of the mean difference. The measurements have errors too, and those of different laboratories sometimes differ severalfold. Only 9 of them aren't on metals (Ge(001), Si(001), TiO2(110), graphene), and there the median error is 31% (0.09 eV), or 26% in PBEsol.", "Against 26 measured adsorption energies of metal atoms, nearly all on metals, r²SCAN+rVV10's median error is 26% (0.53 eV; always guessing the measured median gives 15%), and it binds too strongly in 21. That misses our mark of 10%.", "A harder search from other starts, begun on another potential, was made for 10 random cases of this sort. It changed 1 of 8 barriers by over 0.03 eV (+0.03 eV), and 1 more had a value in only one of the searches. Rearranged structures are only met by chance, and it met one over 0.1 eV below the usual search's lowest in none of those cases. In one its lowest site was 0.4 eV (15%) higher.", "In 5 random cases on sheets, a wider cell changed barriers by a mean of 0.01 eV (2% of their mean size) and at most 0.02 eV, and adsorption energies by a mean of 0.03 eV (1% of their mean size) and at most 0.08 eV. In 1 case the larger cell gave no barrier."], "meanings": "An adsorption energy is from the clean slab and the free atom, and is negative where the atom binds. A barrier for hopping is the highest saddle on the lowest route that was found from the adatom's lowest site to a copy of it, less that site's energy. A structure counts as rearranged, and not as a site, if an atom of the slab has left its place, or if the adatom lies over 2 Å below where it would touch the slab from above (by covalent radii).", "doubts": ["Some of these results are doubtful; see the notes after them."], "energies_eV": {"barrier for hopping, in the easiest direction": {"r²SCAN+rVV10": 1.006, "rev-vdW-DF2": 0.943, "PBEsol": 1.122, "HSE06": 0.914}, "adsorption energy": {"r²SCAN+rVV10": -4.221, "rev-vdW-DF2": -4.443, "PBEsol": -5.247, "HSE06+D3(BJ)": -3.345}}, "agreement_between_methods": ["The barrier for hopping spans 0.208 eV among these 4 methods, or 21% of their mean size.", "The adsorption energy spans 1.902 eV among these 4 methods, or 44% of their mean size.", "They agree on the sign of each energy that more than one of them gives."], "rates_per_second": {"about": "At 25, 100, 250 and 400 °C, for crossing one copy of that saddle from the site that its barrier counts from, by transition-state theory with no tunnelling or recrossing. Every method takes r²SCAN+rVV10's prefactors, which treat the adatom alone, on a held slab, as a quantum harmonic oscillator. The prefactors haven't been checked against measurements, and an error of 0.1 eV in a barrier changes a rate 49-fold at 25 °C and 5.6-fold at 400 °C.", "hopping, in the easiest direction": {"prefactor": "4.2e12, 4.2e12, 4.2e12, 4.2e12 (from vibrations of 4.9, 6.5 and 6.5 THz at the site, and 5.9 and 8.4 THz across the saddle)", "r²SCAN+rVV10": "4.1e-5, 1.1e-1, 8.5e2, 1.2e5", "rev-vdW-DF2": "4.8e-4, 7.7e-1, 3.4e3, 3.6e5", "PBEsol": "4.5e-7, 2.9e-3, 6.5e1, 1.7e4", "HSE06": "1.5e-3, 1.9e0, 6.5e3, 6.0e5", "fastest_over_slowest": "3.3e3, 6.4e2, 1.0e2, 36"}}, "routes_in_r²SCAN+rVV10": {"barrier for hopping, in the easiest direction": "Routes of this height span the whole plane. On the corrected potential one of them has 2 moves, of 2.1 and 2.1 Å, and advances by (-1.8, 3.2) Å."}, "sites_and_saddles_in_r²SCAN+rVV10": {"lowest site": {"place": "the site above a chalcogen of the lower plane", "nearest_neighbours_A": "3 S at 2.16, 3 Hf at 2.77", "height_over_the_clean_slab's_outermost_atom_A": 0.34, "most_displaced_atom_of_the_slab": "S, by 0.06 Å", "adatom's_Bader_charge_e": 0.24, "adatom's_Hirshfeld_moment_muB": 0.0, "highest_filled_and_lowest_empty_level_at_the_sampled_k_points_from_the_vacuum_eV": {"r²SCAN+rVV10": [-6.08, -4.99], "HSE06+D3(BJ)": [-6.51, -4.82]}, "atoms_around_the_adatom_A": "Ni 0.00 0.00 0.00; S -1.85 -1.07 -0.30; S 0.00 2.14 -0.30; S 1.85 -1.07 -0.30; Hf -1.82 1.05 -1.80; Hf 0.00 -2.10 -1.80; Hf 1.82 1.05 -1.80; S 0.00 0.00 -3.28; S -3.62 2.09 -0.34; S 0.00 -4.18 -0.34; S 3.62 2.09 -0.34"}, "saddle of the hop": {"energy_over_the_lowest_site_eV": 1.006, "place": "0.8 Å from the site above Hf", "nearest_neighbours_A": "2 S at 2.08, 1 Hf at 2.43", "height_over_the_clean_slab's_outermost_atom_A": 0.66, "most_displaced_atom_of_the_slab": "Hf, by 0.19 Å", "adatom's_Bader_charge_e": 0.25, "adatom's_Hirshfeld_moment_muB": 0.0, "highest_filled_and_lowest_empty_level_at_the_sampled_k_points_from_the_vacuum_eV": {"r²SCAN+rVV10": [-5.82, -4.91], "HSE06+D3(BJ)": [-6.34, -4.74]}, "adatom's_rough_share_of_the_motion_along_the_path": 0.9, "atoms_around_the_adatom_A": "Ni 0.00 0.00 0.00; S -1.98 0.23 -0.60; S 1.98 0.23 -0.60; Hf 0.00 -0.85 -2.28; S 0.00 -2.87 -0.68; S 0.00 3.42 -0.60; Hf 1.81 2.33 -2.02; Hf -1.81 2.33 -2.02; S 0.00 1.34 -3.52"}, "other site 1": {"energy_over_the_lowest_site_eV": 0.662, "place": "the site above Hf", "nearest_neighbours_A": "3 S at 2.18, 1 Hf at 2.37", "height_over_the_clean_slab's_outermost_atom_A": 0.56, "most_displaced_atom_of_the_slab": "Hf, by 0.37 Å", "adatom's_Bader_charge_e": 0.31, "adatom's_Hirshfeld_moment_muB": 0.0, "highest_filled_and_lowest_empty_level_at_the_sampled_k_points_from_the_vacuum_eV": {"r²SCAN+rVV10": [-5.64, -4.89]}, "atoms_around_the_adatom_A": "Ni 0.00 0.00 0.00; S 1.82 1.05 -0.58; S -1.82 1.05 -0.58; S 0.00 -2.10 -0.58; Hf 0.00 0.00 -2.37; S 1.90 -1.10 -3.51; S 0.00 2.20 -3.51; S -1.90 -1.10 -3.51; Hf -1.83 3.15 -1.98; Hf 3.65 0.01 -1.98; Hf 1.83 3.15 -1.98; Hf 1.82 -3.16 -1.98; Hf -3.65 0.01 -1.98; Hf -1.82 -3.16 -1.98"}}, "clean_surface": {"band_edges_on_a_Γ_centred_3x3_mesh_from_the_vacuum_eV": {"r²SCAN+rVV10": [-6.71, -5.08], "HSE06+D3(BJ)": [-7.02, -4.89]}, "the_same_at_the_k_points_of_the_adatom's_runs,_which_can_miss_the_edges": {"r²SCAN+rVV10": [-6.71, -5.08], "HSE06+D3(BJ)": [-7.02, -4.89]}}, "free_atom": {"moment_muB": {"r²SCAN+rVV10": 2.0, "rev-vdW-DF2": 2.0, "PBEsol": 2.0, "HSE06+D3(BJ)": 2.0}}, "notes_on_the_results": {"doubts": ["For the free atom, the program warned in rev-vdW-DF2 of unfinished search."]}, "run_times": ["r²SCAN+rVV10 scan of a sheet's lattice constant in the DFT code (3 atoms): 15 s on 8 vCPUs (AMD EPYC).", "r²SCAN+rVV10 relaxation of a clean slab (48 atoms): 100 s on 16 vCPUs (AMD EPYC).", "search for sites and paths on the learned potential PET-OMat-S v1.0.0 (49 atoms): 92 s on 8 vCPUs (AMD EPYC).", "r²SCAN+rVV10 single points that steer the search in the DFT code, 4 runs (49 atoms): 134 to 280 s each on 16 vCPUs (AMD EPYC, Intel Xeon).", "search for sites and paths on the learned potential PET-OMAD-S v1.0.0, corrected to the DFT points so far, 2 runs (49 atoms): 124 to 180 s each on 8 vCPUs (AMD EPYC).", "r²SCAN+rVV10 points that settle a minimum, and its search for lower states, in the DFT code, 2 runs (49 atoms): 433 to 980 s each on 16 vCPUs (AMD EPYC, Intel Xeon).", "r²SCAN+rVV10 points that settle a saddle, and its search for lower states, in the DFT code (49 atoms): 763 s on 16 vCPUs (Intel Xeon).", "r²SCAN+rVV10 single point of a clean slab, with the search for lower states, in the DFT code (48 atoms): 133 s on 16 vCPUs (AMD EPYC).", "r²SCAN+rVV10 states of a free atom in the DFT code (1 atoms): 150 s on 8 vCPUs (AMD EPYC).", "r²SCAN+rVV10 single point of a clean slab, for its band edges, in the DFT code (48 atoms): 9 s on one H200.", "r²SCAN+rVV10 single points for the adatom's vibrations in the DFT code, 2 runs (49 atoms): 116 to 158 s each on 16 vCPUs (AMD EPYC).", "rev-vdW-DF2 scan of a sheet's lattice constant in the DFT code (3 atoms): 22 s on 8 vCPUs (AMD EPYC).", "rev-vdW-DF2 relaxation of a clean slab, 2 runs (48 atoms): 21 to 74 s each on 16 vCPUs (AMD EPYC).", "rev-vdW-DF2 single point of a clean slab, with the search for lower states, in the DFT code (48 atoms): 48 s on 16 vCPUs (AMD EPYC).", "rev-vdW-DF2 states of a free atom in the DFT code (1 atoms): 288 s on 8 vCPUs (AMD EPYC).", "rev-vdW-DF2 points that settle a minimum, and its search for lower states, in the DFT code (49 atoms): 552 s on 16 vCPUs (Intel Xeon).", "rev-vdW-DF2 points that settle a saddle, and its search for lower states, in the DFT code (49 atoms): 305 s on 16 vCPUs (Intel Xeon).", "PBEsol scan of a sheet's lattice constant in the DFT code (3 atoms): 12 s on 8 vCPUs (AMD EPYC).", "PBEsol relaxation of a clean slab, 2 runs (48 atoms): 11 to 49 s each on 16 vCPUs (AMD EPYC).", "PBEsol single point of a clean slab, with the search for lower states, in the DFT code (48 atoms): 43 s on 16 vCPUs (AMD EPYC).", "PBEsol states of a free atom in the DFT code (1 atoms): 58 s on 8 vCPUs (AMD EPYC).", "PBEsol points that settle a minimum, and its search for lower states, in the DFT code (49 atoms): 141 s on 16 vCPUs (AMD EPYC).", "PBEsol points that settle a saddle, and its search for lower states, in the DFT code (49 atoms): 235 s on 16 vCPUs (AMD EPYC).", "HSE06+D3(BJ) single point of a clean slab, with the search for lower states, in the DFT code (48 atoms): 32 s on one H200.", "HSE06+D3(BJ) states of a free atom in the DFT code (1 atoms): 130 s on 8 vCPUs (AMD EPYC).", "HSE06+D3(BJ) single point of a clean slab, for its band edges, in the DFT code (48 atoms): 13 s on one H200.", "HSE06+D3(BJ) single points, with the search for lower states, in the DFT code (49 atoms): 60 s on one H100."]}